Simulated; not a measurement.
{"formula": "C2H5N3OS", "space_group": "P2_1/c", "property": "effective masses", "method": {"name": "r²SCAN+rVV10 without spin–orbit coupling or phonons, as the bare bands' conductivity masses, averaged over each edge's carriers at 300 K", "program": "The DFT code and BoltzTraP2 26.3.1"}, "notes": ["A carrier's mass is the harmonic mean over directions.", "The distance to the next band is the least at one k-point, among the states within 0.1 eV of the edge.", "Coordinates of k are in the reciprocal axes of the conventional cell.", "The remaining notes are on the crystal's structure and ground state.", "In a crystal of molecules, the gap in r²SCAN+rVV10 was typically 35 to 45% narrower than by G₀W₀ in our tests."], "structure": {"cell": {"a": 7.206, "b": 7.277, "c": 9.36, "beta": 98.34}, "sites": [["C", "4e", 0.0152, 0.2037, 0.3996], ["C", "4e", 0.4185, 0.7402, 0.7487], ["H", "4e", 0.115, 0.0129, 0.7126], ["H", "4e", 0.1311, 0.514, 0.8113], ["H", "4e", 0.1474, 0.5901, 0.5296], ["H", "4e", 0.382, 0.6317, 0.0502], ["H", "4e", 0.4426, 0.1956, 0.2297], ["O", "4e", 0.3614, 0.6281, 0.8304], ["N", "4e", 0.0084, 0.0483, 0.3258], ["N", "4e", 0.1467, 0.7202, 0.5734], ["N", "4e", 0.3182, 0.7012, 0.1242], ["S", "4e", 0.2225, 0.1916, 0.9617]], "relaxed_in": "r²SCAN+rVV10", "starting_structure": "a measured one from the Crystallography Open Database"}, "values": {"electron_mass_mₑ": 3.7, "electron_masses_by_direction_mₑ": {"along b": 2.4, "at 19° from c": 3.4, "at 19° from the normal to the bc plane": 9.3}, "electron_density_of_states_mass_mₑ": 5.3, "effective_density_of_conduction_states_at_300_K_per_cm3": 3e+20, "conduction_bottom_at": "near k = (0.26, 0, −0.13)", "distance_to_the_next_conduction_band_eV": 0.01, "hole_mass_mₑ": 9.6, "hole_masses_by_direction_mₑ": {"at 4° from a": 5.5, "along b": 12, "at 4° from the normal to the ab plane": 21}, "hole_density_of_states_mass_mₑ": 13, "effective_density_of_valence_states_at_300_K_per_cm3": 1.1e+21, "valence_top_at": "zone-boundary point k = (0.5, 0.5, −0.5)", "distance_to_the_next_valence_band_eV": 0.0}, "ground_state": {"method": "r²SCAN+rVV10", "program": "dft", "energy_above_hull_meV_per_atom": 169, "magnetic_order": "none"}, "notes_on_the_results": {"notes": ["Two bands meet at the valence top, to within 5 meV."], "on_the_method": {"known_error": "We have no test on crystals of molecules or on bands as narrow as its electrons' and holes', whose masses depend strongly on the functional, and whose real carriers often hop as small polarons."}}, "run_times": {"this_property": ["r²SCAN+rVV10 single point with band energies, 7 runs (48 atoms, 24 k-points): from 5 s (bands at 1 k-point) to 30 s (bands at 320 k-points) on 16 vCPUs (AMD EPYC), summing to 2.1 min.", "BoltzTraP2, band interpolation and Boltzmann transport (48 atoms, 12 bands, 523 irreducible k-points): 24 s on 4 vCPUs (AMD EPYC).", "Together these used 36 vCPU-minutes."]}}